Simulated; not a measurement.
{"formula": "La3CuSnSe7", "space_group": "P6_3", "property": "dielectric response", "method": {"name": "r²SCAN perturbation theory for the field, and r²SCAN+rVV10 finite displacements for the vibrations, at 0 K", "program": "dft", "known_error": "In our tests against measurements, in r²SCAN, electronic permittivities over 5, in transition metals' compounds, were typically 16% too high (12 crystals), and static ones under 20 in those compounds were 13% off (10, mostly measured at room temperature)."}, "notes": ["Our six compounds of Cu had electronic permittivities 15 to 38% too high.", "The indices and the reflectance, at normal incidence, hold well below the gap and above the vibrations, and the polarisability is by Clausius and Mossotti's relation. A single permittivity is a mean over directions, and the single index and the reflectance follow from the mean electronic permittivity. The principal indices are listed lowest first, and the birefringence is their spread.", "Tensors have x along a and y in the plane of a and b, and a Born tensor is that of the atom at its site's listed position, with a row for each direction of the field. An element's sites are numbered in the structure's order.", "The listed frequencies are harmonic, at Γ and transverse, with each degenerate set given once. Stability away from Γ wasn't calculated.", "The static permittivity is for a cell that keeps its shape, so it leaves out any part from a piezoelectric strain.", "The values leave out spin–orbit coupling.", "The remaining notes are on the crystal's structure and ground state.", "r²SCAN+rVV10 puts Cu's and Ag's filled d levels too high, so such a compound's gap is typically 0.6 to 1.1 eV too narrow, and can close."], "structure": {"cell": {"a": 10.719, "c": 6.313}, "sites": [["La", "6c", 0.1372, 0.3561, 0], ["Cu", "2a", 0, 0, 0.4624], ["Sn", "2b", "1/3", "2/3", 0.5804], ["Se", "2b", "1/3", "2/3", 0.1864], ["Se", "6c", 0.0858, 0.5701, 0.7451], ["Se", "6c", 0.099, 0.2532, 0.4751]], "relaxed_in": "r²SCAN+rVV10", "starting_structure": "a calculated one from the Materials Project"}, "values": {"static_permittivity": 16.8, "electronic_permittivity": 8.1, "ionic_permittivity": 8.65, "refractive_index": 2.85, "principal_refractive_indices": [2.825, 2.857, 2.857], "birefringence": 0.032, "reflectance_below_the_gap": 0.23, "electronic_polarisability_Å3_per_formula_unit": 52.7, "static_permittivity_tensor": [[15.5, 0, 0], [0, 15.5, 0], [0, 0, 19.2]], "electronic_permittivity_tensor": [[8.16, 0, 0], [0, 8.16, 0], [0, 0, 7.98]], "born_charges_e": [{"site": "La", "mean": 4.26, "tensor": [[3.74, -0.19, -0.39], [-0.06, 5.24, -0.56], [-0.21, 0.11, 3.8]]}, {"site": "Cu", "mean": 0.3, "tensor": [[0.33, -0.03, 0], [0.03, 0.33, 0], [0, 0, 0.23]]}, {"site": "Sn", "mean": 3.07, "tensor": [[2.91, 0.15, 0], [-0.15, 2.91, 0], [0, 0, 3.39]]}, {"site": "Se1", "mean": -2.25, "tensor": [[-2.12, -0.05, 0], [0.05, -2.12, 0], [0, 0, -2.5]]}, {"site": "Se2", "mean": -2.22, "tensor": [[-2.55, 0.23, -0.37], [0.31, -2.34, 0.1], [-0.5, 0.03, -1.76]]}, {"site": "Se3", "mean": -2.41, "tensor": [[-3.13, -0.1, -0.08], [-0.25, -1.71, 0.15], [0.01, 0.14, -2.41]]}], "infrared_active_frequencies_cm-1": [39, 60, 62, 70, 88, 89, 96, 107, 112, 122, 122, 131, 139, 154, 157, 165, 177, 182, 199, 221, 231, 263], "permittivity_that_each_adds": [0.73, 0.67, 0.01, 0.06, 0.18, 0.48, 0.22, 0.29, 1.23, 0.27, 0.3, 0.51, 0.4, 0.08, 2.04, 0.01, 0.05, 0.75, 0.02, 0.02, 0.22, 0.1], "other_optical_frequencies_cm-1": [55, 60, 66, 67, 76, 80, 82, 93, 112, 115, 118, 122, 125, 131, 134, 152, 152, 170, 174, 180, 200, 221, 240, 264], "highest_polar_longitudinal_frequency_cm-1": 269}, "ground_state": {"method": "r²SCAN+rVV10", "program": "dft", "energy_above_hull_meV_per_atom": 0, "magnetic_order": "none"}, "notes_on_the_results": {"notes": ["Of the 8.65 that the ions add to the mean permittivity, 2.04 comes from the vibration at 157 cm⁻¹ (kinetic energy 68% Se and 29% La), 1.23 from that at 112 cm⁻¹ (47% Se, 25% La and 22% Cu) and 0.75 from that at 182 cm⁻¹ (88% Se and 11% La). The lowest vibration that adds 0.1 or more is at 39 cm⁻¹ (60% La and 35% Se), and adds 0.73. The polar vibrations' mean frequency, weighted by what each adds and taken over inverse squares, is 88 cm⁻¹.", "The lowest optical vibration's kinetic energy is 60% La and 35% Se, and the highest one's 56% Se and 44% Sn."]}, "run_times": {"this_property": ["r²SCAN+rVV10 finite-difference Γ-point phonons with their ground state (24 atoms, 45 k-points): 29 min on 16 vCPUs (AMD EPYC).", "r²SCAN DFPT permittivity and Born charges with their ground state (24 atoms, 45 k-points, 288-point k-mesh for the field's response in a reduced basis): 27 min on 16 vCPUs (AMD EPYC).", "Together these used 15 vCPU-hours."]}}